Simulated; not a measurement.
{"formula": "ZnCo2O4", "space_group": "Fd-3m", "property": "an insulator's band gap by Slater's half-occupation idea, a semilocal stand-in for GW", "method": {"name": "the DFT-1/2 method, starting from the crystal as relaxed in r²SCAN+U (U = 2.3 eV on Co)", "program": "VASP 6.6.1; Quantum ESPRESSO 7.5 for the free atoms' tabulated potentials", "run_in": "PBEsol-1/2", "in_general": "Ferreira, Marques and Teles's method (2008) adds to PBEsol the change in an atom's potential on losing half an electron, cut off to give the widest gap. It is self-consistent, without spin–orbit coupling. Against Tran and Blaha's measured gaps (2017), ours average 0.3 eV too wide for 32 semiconductors (at worst 1.0), and too narrow for five wide-gap oxides (0.5), seven wide-gap halides (1.0), and copper(I) oxide and halides (0.9). Quantum ESPRESSO's atomic code gives that change in the potential, and VASP the levels. Our own scripts trim the change, add it to the PAW data, choose the shells and radii, and find the band edges.", "caveats": ["Its base functional and its rule for d shells were kept here partly because the alternatives overshot measured gaps further, and this crystal may have been among those compared."]}, "caution": "Some of these results are doubtful; see the notes after them.", "structure": {"origin_choice": 2, "cell": {"a": 8.068}, "sites": [["Zn", "8a", 0.125, 0.125, 0.125], ["Co", "16d", 0.5, 0.5, 0.5], ["O", "32e", 0.2638, 0.2638, 0.2638]], "relaxed_in": "r²SCAN+U (U = 2.3 eV on Co)", "starting_structure": "a calculated one from the Materials Project"}, "values": {"band_gap_in_PBEsol-1/2_in_eV": 1.04, "excess_of_the_least_direct_gap_over_the_band_gap_in_PBEsol-1/2_in_eV": 0}, "notes_on_the_results": {"notes": ["Band gap in PBEsol-1/2, by VASP, on the structure that r²SCAN+U gave: 1.04 eV, direct, at a point near k = (0.89, 0, 0). Here k is in the reciprocal axes of the conventional cell.", "In plain PBEsol, the valence top's projection on the atoms' orbitals is 79% Co d and 18% O p. O 2p held at least a quarter of the top at a later stage, once another shell had been corrected. Half an electron was taken from each of Co 3d and O 2p.", "The radii were scanned on a coarser k-mesh, where plain PBEsol gives a gap of 0.66 eV. Each shell was scanned with the other kept shells corrected. With Co 3d's potential cut off at 1.41, 1.65 and 1.93 Å, the gap is 1.00, 1.05 and 1.01 eV, against 0.84 without it, so 1.67 Å was taken, at the peak of a curve through those. With O 2p's potential cut off at 0.96, 1.13 and 1.32 Å, the gap is 1.02, 1.05 and 1.01 eV, against 0.86 without it, so 1.11 Å was taken, at the peak of a curve through those.", "With the correction, the projection is 80% Co d and 17% O p at the valence top, and 77% Co d and 13% O p at the conduction bottom. Both edges have much Co d in them. The correction lowers all of a shell's orbitals alike, so the method is unreliable for such a gap.", "Band gap in r²SCAN+U itself, by our DFT code in the ground state: 2.62 eV, indirect, from a point near k = (0.68, 0.68, 0) to a point near k = (0.89, 0, 0)."], "on_the_method": {"caveats": ["With the correction, the projection is 80% Co d and 17% O p at the valence top, and 77% Co d and 13% O p at the conduction bottom. Both edges have much Co d in them. The correction lowers all of a shell's orbitals alike, so the method is unreliable for such a gap."]}}, "run_times": {"this_calculation": ["VASP, PBEsol-1/2 ground state and band-edge search, with the coarser runs that choose the correction (14 atoms, 4×4×4 k-mesh): 5.2 min on 16 vCPUs (Intel Xeon)."]}}